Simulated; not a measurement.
{"formula": "KFe2VCl8", "space_group": "P-1", "property": "band gap", "method": {"name": "HSE06, without phonons or spin–orbit coupling", "program": "dft", "known_error": "In our tests on 44 magnetic insulators of 3d metals, HSE06 missed the measured gap, mostly an edge of absorption, by 0.7 eV on average, and was usually too wide."}, "notes": ["Whether the gap is direct is judged in the zone of the magnetic cell, which is twice as large as the crystal's primitive cell and folds its bands.", "HSE06 can hold up moments and open a false gap in a compound that is really a metal, as many with one d electron or a mixed valence are.", "The remaining notes are on the crystal's structure and ground state.", "The crystal's structure is within 0.1 Å of space group C2/m.", "r²SCAN+U+rVV10 can choose the wrong magnetic order, or give one to a crystal that really has none.", "With a U, an order of the d orbitals can distort a crystal far more than it really does."], "caution": "The crystal's structure or ground state is in some doubt; see the notes after the results.", "structure": {"cell": {"a": 6.028, "b": 6.079, "c": 8.804, "alpha": 85.43, "beta": 85.04, "gamma": 69.63}, "sites": [["K", "1a", 0, 0, 0], ["Fe", "2i", 0.3665, 0.369, 0.2841], ["V", "1b", 0, 0, 0.5], ["Cl", "2i", 0.2143, 0.7296, 0.6967], ["Cl", "2i", 0.2378, 0.2347, 0.5184], ["Cl", "2i", 0.2655, 0.7851, 0.3034], ["Cl", "2i", 0.3164, 0.3106, 0.0454]], "relaxed_in": "r²SCAN+U+rVV10 (U = 2.5 eV on Fe and 1 eV on V)", "starting_structure": "a calculated one from the Alexandria database"}, "values": {"band_gap_eV": 1.92, "gap_type": "direct", "least_direct_gap_eV": 1.92, "sizes_of_the_largest_moments_within_atomic_spheres_μB": {"Fe": 3.46, "V": 1.73}}, "ground_state": {"method": "r²SCAN+U+rVV10", "program": "dft", "energy_above_hull_meV_per_atom": 82, "band_gap_eV": 1.04, "magnetic_order": "antiferromagnetic", "kind_of_order_is_decided_in_this_method": false}, "notes_on_the_results": {"notes": ["The remaining notes are on the crystal's structure and ground state.", "The crystal's relaxation began in space group C2/m with 12 atoms in the primitive cell, and didn't keep that symmetry.", "The magnetic order is undecided, since the lowest states are too close to rank with confidence."]}, "run_times": {"this_property": ["HSE06 single point with band energies (24 atoms, 16 k-points, bands at 6 k-points, spin-polarised): 47 s on 32 vCPUs (AMD EPYC)."]}}